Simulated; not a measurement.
{"formula": "BiMn2O2(PO4)", "space_group": "Pnma", "property": "relaxed structure and formation energy", "method": {"name": "r²SCAN+U (U = 1.7 eV on Mn)", "program": "dft", "known_error": "On oxides and halides with a U in our tests, it missed measured formation enthalpies by 0.03 eV per atom and volumes by 1% on average. Its competing phases and elements may have used any of our builds. Put on one zero, their energies agreed within 0.13 meV per atom in nine of ten, but about one magnetic run in fifty ended in another state."}, "notes": ["A learned potential took the relaxation's first steps, and DFT finished it. No distortion of lower symmetry was looked for, except any that an order of spins or orbitals brings, so the crystal may be unstable against one.", "The values with spin–orbit coupling rest on a further run, with no atom moved and the spins started along c. All the others leave it out. In our tests on four compounds of Pb, formation energies lay 0.12 eV per atom below measured enthalpies on average without the coupling, and 0.03 below with it.", "The hull is built from a list of measured and predicted phases of these elements, in the same method. Most of those were relaxed by a learned potential and then loosely by DFT, which in a few left the potential's cell as it was.", "The energies of the metals with a U, and of O₂, F₂ and Cl₂, each have a shift that is fitted to measured formation enthalpies.", "A label such as Mn1 counts that element's sites, in the structure's order.", "Our list of phases has no other structure of this formula, so none was compared.", "In our tests on oxides, the gap in r²SCAN with a U missed measured ones by 0.5 eV on average, and was about as often too wide as too narrow.", "With spin–orbit coupling a gap in r²SCAN+U is usually too narrow, so it needn't be nearer the real one than the gap without.", "r²SCAN+U can choose the wrong magnetic order, or give one to a crystal that really has none."], "caution": "Some of these results are doubtful; see the notes after them.", "structure": {"cell": {"a": 12.091, "b": 5.389, "c": 8.109}, "sites": [["Bi", "4c", 0.0947, 0.25, 0.0123], ["Mn", "4c", 0.3982, 0.25, 0.1902], ["Mn", "4c", 0.4017, 0.25, 0.7931], ["P", "4c", 0.1974, 0.25, 0.4685], ["O", "4c", 0.2394, 0.25, 0.2891], ["O", "4c", 0.294, 0.25, 0.5902], ["O", "8d", 0.0057, 0.5027, 0.8341], ["O", "8d", 0.1263, 0.013, 0.492]], "relaxed_in": "r²SCAN+U (U = 1.7 eV on Mn)", "before_relaxation": {"source": "a calculated one from the Materials Project", "space_group": "Pnma", "cell": {"a": 12.327, "b": 5.441, "c": 8.222}, "sites": [["Bi", "4c", 0.0931, 0.25, 0.0132], ["Mn", "4c", 0.3967, 0.25, 0.1911], ["Mn", "4c", 0.4013, 0.25, 0.7935], ["P", "4c", 0.1978, 0.25, 0.4708], ["O", "4c", 0.2407, 0.25, 0.2932], ["O", "4c", 0.2915, 0.25, 0.5947], ["O", "8d", 0.0064, 0.5016, 0.8335], ["O", "8d", 0.127, 0.0128, 0.4925]]}}, "values": {"formation_energy_eV_per_atom": -2.156, "energy_above_hull_meV_per_atom": 0, "band_gap_eV": 2.46, "gap_is_direct": false, "least_direct_gap_eV": 2.55, "density_g_per_cm3": 5.61, "volume_Å3_per_atom": 13.21, "magnetic_order": "antiferromagnetic", "kind_of_order_is_decided_in_this_method": true, "net_moment_μB_per_formula_unit": 0.0, "formation_energy_with_spin_orbit_eV_per_atom": -2.113, "band_gap_with_spin_orbit_eV": 2.11, "dimensions_of_bonding": 3, "is_polar": false, "nearest_neighbours_Å": {"P–O": 1.53, "Mn–O": 2.08, "Bi–O": 2.19}, "neighbours": {"Bi": "5 O (2 at 2.19, 2 at 2.26 and 1 at 2.85 Å) [2 more O at 3.08 Å]", "Mn1 and Mn2": "5 O at 2.08 to 2.17 Å [distorted MnO₅ square pyramid]", "P": "4 O (1 at 1.53, 1 at 1.54 and 2 at 1.55 Å)", "O1": "1 P at 1.54 Å, 1 Mn at 2.08 Å (P–O–Mn 132°) and 1 Bi at 2.85 Å", "O2": "1 P at 1.53 Å and 1 Mn at 2.10 Å (P–O–Mn 169°)", "O3": "2 Mn at 2.12 Å and 2 Bi at 2.19 and 2.26 Å", "O4": "1 P at 1.55 Å and 2 Mn at 2.16 and 2.17 Å"}, "shortest_distances_of_other_pairs_Å": {"Mn–Mn": 3.22, "Bi–Mn": 3.39, "Bi–Bi": 3.54}, "lowest_mixture_of_other_formulas": [{"formula": "BiMnO(PO4)", "space_group": "P2_1/c", "share_of_atoms": 0.64, "formation_energy_eV_per_atom": -2.178, "structure_is_from": "the Materials Project"}, {"formula": "Mn3O4", "space_group": "I4_1/amd", "share_of_atoms": 0.21, "formation_energy_eV_per_atom": -2.061}, {"formula": "Mn3(PO4)2", "space_group": "P2_1/c", "share_of_atoms": 0.13, "formation_energy_eV_per_atom": -2.431, "structure_is_from": "the Materials Project"}, {"formula": "Bi", "share_of_atoms": 0.02}], "energy_above_that_mixture_meV_per_atom": -13}, "notes_on_the_results": {"notes": ["Through its 5 O, Bi shares edges with 2 Bi and 2 Mn, and corners with 5 Mn and 1 P. Through its 5 O, Mn1 shares edges with 1 Bi and 1 Mn, and corners with 3 Bi, 2 Mn (Mn–O–Mn 117°) and 3 P. Through its 5 O, Mn2 shares edges with 1 Bi and 1 Mn, and corners with 2 Bi, 2 Mn (Mn–O–Mn 117°) and 3 P. Through its 4 O, P shares corners with 1 Bi and 6 Mn.", "The formation energy is relative to rhombohedral Bi, Mn's fitted energy, black P (measured enthalpies usually start from red P or else from white P, which lies higher) and O₂'s fitted energy.", "The relaxed crystal is itself among the listed phases, one from the Materials Project, and the Materials Project or the COD lists a sample in its space group.", "Occupations of the d shells' natural orbitals, out of 1 for each spin, with U = 1.7 eV on Mn: Mn1, majority 1.00 × 2, 0.99 × 3 and minority 0.10, 0.07, 0.03 × 2, 0.02; Mn2, majority 1.00 × 2, 0.99 × 3 and minority 0.10, 0.06, 0.03 × 3.", "The band gap is indirect, from Γ to the zone-boundary point k = (0.5, 0, 0.5). The least direct gap lies at the zone-boundary point k = (0.5, 0, 0.5). Here k is in the reciprocal axes of the conventional cell.", "Its band edges weren't searched for again with spin–orbit coupling, so its gap with that may be too wide."]}, "run_times": {"relaxation_and_ground_state": ["The learned potential PET-OMat, first guess at the structure, which DFT may not use (40 atoms): 9 s on 4 vCPUs (AMD EPYC).", "r²SCAN+U single point, 61 runs (spin-polarised): from 10 s (40 atoms, 24 k-points, light settings) to 48 s (80 atoms, 16 k-points, light settings) on 16 vCPUs, summing to 22 min.", "r²SCAN+U relaxation, 3 runs (40 atoms, spin-polarised): from 30 s (24 k-points, 7 steps) to 66 s (105 k-points, 5 steps) on 16 vCPUs (AMD EPYC), summing to 2.5 min.", "r²SCAN+U single point with band energies, 3 runs (40 atoms, spin-polarised): from 24 s (12 k-points, bands at 13 k-points) to 53 s (105 k-points, bands at 73 k-points) on 16 vCPUs (AMD EPYC), summing to 2.1 min.", "r²SCAN+U+SOC single point with band energies (40 atoms, 12 k-points, bands at 13 k-points): 5.0 min on 16 vCPUs (AMD EPYC).", "Together these used 8.3 vCPU-hours."]}}